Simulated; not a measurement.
{"formula": "C7H3CdNO4", "space_group": "P2_1/c", "property": "spin–orbit splittings at the band edges", "method": {"name": "r²SCAN with spin–orbit coupling", "program": "dft", "known_error": "In our tests on 11 semiconductors with no atom heavier than tellurium, r²SCAN's split-off energies were typically 5% under the measured ones (in Carrier and Wei, arXiv:cond-mat/0403409), while its gaps are usually too narrow, and its spin splittings have had only one test against measurement (Sakano et al., arXiv:1205.3005)."}, "notes": ["The bands, and so the gap, were made self-consistent with spin–orbit coupling, with no atom moved.", "The crystal has an inversion, which with time reversal keeps every level twofold, so no band's spins are split.", "Coordinates of k are in the reciprocal axes of the conventional cell.", "The remaining notes are on the crystal's structure and ground state.", "The gap in r²SCAN+rVV10 is typically 20 to 30% too narrow, by our tests."], "structure": {"cell": {"a": 10.737, "b": 7.874, "c": 8.541, "beta": 113.14}, "sites": [["Cd", "4e", 0.1383, 0.1318, 0.4642], ["C", "4e", 0.0831, 0.7398, 0.4016], ["C", "4e", 0.2173, 0.7377, 0.8858], ["C", "4e", 0.2546, 0.0571, 0.869], ["C", "4e", 0.2923, 0.626, 0.3652], ["C", "4e", 0.3642, 0.5429, 0.8476], ["C", "4e", 0.4109, 0.6622, 0.3424], ["C", "4e", 0.4469, 0.6713, 0.831], ["O", "4e", 0.0061, 0.6249, 0.3193], ["O", "4e", 0.059, 0.6524, 0.9967], ["O", "4e", 0.2271, 0.107, 0.9912], ["O", "4e", 0.2618, 0.1516, 0.7537], ["N", "4e", 0.2555, 0.576, 0.8814], ["H", "4e", 0.3838, 0.0903, 0.3351], ["H", "4e", 0.4748, 0.5594, 0.334], ["H", "4e", 0.461, 0.1433, 0.6876]], "relaxed_in": "r²SCAN+rVV10", "starting_structure": "a measured one from the Crystallography Open Database"}, "values": {"r²SCAN_gap_without_the_coupling_eV": 3.44, "r²SCAN_gap_with_the_coupling_eV": 3.44, "valence_top_at": "near k = (0.46, 0.42, −0.21)", "conduction_bottom_at": "near k = (0, 0.33, 0)", "valence_spin_splitting_meV": 0, "valence_spin_splitting_coefficient_α_eV_Å": 0, "conduction_spin_splitting_meV": 0, "conduction_spin_splitting_coefficient_α_eV_Å": 0}, "ground_state": {"method": "r²SCAN+rVV10", "program": "dft", "energy_above_hull_meV_per_atom": 211, "magnetic_order": "none"}, "notes_on_the_results": {"notes": ["Without the coupling, neither edge is a threefold level that lies clear of the other bands, so no split-off energy is given."]}, "run_times": {"this_property": ["r²SCAN single point, 2 runs (64 atoms): 11 s (16 k-points) and 21 s (72 k-points) on 16 vCPUs (AMD EPYC).", "r²SCAN single point with band energies, 3 runs (64 atoms, 16 k-points): from 16 s (bands at 15 k-points) to 36 s (bands at 52 k-points) on 16 vCPUs (AMD EPYC), summing to 78 s.", "r²SCAN+SOC single point with band energies (64 atoms, 16 k-points, with a search for the band edges over many further k-points): 41 s on 16 vCPUs (AMD EPYC).", "Together these used 40 vCPU-minutes."]}}